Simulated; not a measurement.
{"formula": "BaGa2O(BO3)2", "space_group": "R32", "property": "dielectric response", "method": {"name": "r²SCAN perturbation theory, at 0 K", "program": "our DFT code", "known_error": "In our tests against measurements, in r²SCAN, electronic permittivities of main-group and closed-shell compounds were typically 4% too high (65 crystals)."}, "notes": ["The indices and the reflectance, at normal incidence, hold well below the gap and above the vibrations, and the polarisability is by Clausius and Mossotti's relation. A single permittivity is a mean over directions, and the single index and the reflectance follow from the mean electronic permittivity. The principal indices are listed lowest first, and the birefringence is their spread.", "Tensors have x along a and y in the plane of a and b, and a Born tensor is that of the atom at its site's listed position, with a row for each direction of the field. An element's sites are numbered in the structure's order.", "The listed frequencies are harmonic, at Γ and transverse, with each degenerate set given once, and a negative one is imaginary. Stability away from Γ wasn't calculated.", "The remaining notes are on the crystal's structure and ground state.", "The gap in r²SCAN is typically 20 to 30% too narrow, by our tests."], "values": {"static_permittivity": null, "electronic_permittivity": 2.56, "ionic_permittivity": null, "refractive_index": 1.6, "principal_refractive_indices": [1.576, 1.613, 1.613], "birefringence": 0.038, "reflectance_below_the_gap": 0.053, "electronic_polarisability_Å3_per_formula_unit": 15.4, "static_permittivity_tensor": null, "electronic_permittivity_tensor": [[2.6, 0, 0], [0, 2.6, 0], [0, 0, 2.48]], "born_charges_e": [{"site": "Ba", "mean": 2.57, "tensor": [[2.51, 0, 0], [0, 2.51, 0], [0, 0, 2.7]]}, {"site": "Ga", "mean": 2.86, "tensor": [[2.7, 0.11, 0], [-0.11, 2.7, 0], [0, 0, 3.18]]}, {"site": "B", "mean": 2.13, "tensor": [[2.98, 0.26, 0], [-0.26, 2.98, 0], [0, 0, 0.42]]}, {"site": "O1", "mean": -1.71, "tensor": [[-1.06, 0, 0], [0, -1.06, 0], [0, 0, -3.02]]}, {"site": "O2", "mean": -1.81, "tensor": [[-2.23, -0.74, -0.28], [-0.62, -2.05, 0.14], [-0.33, 0.09, -1.15]]}], "infrared_active_frequencies_cm-1": [-61, 76, 105, 126, 193, 194, 204, 374, 386, 391, 667, 670, 730, 1000, 1025, 1249, 1257], "permittivity_that_each_adds": null, "other_optical_frequencies_cm-1": [173, 309, 449, 750, 1024], "highest_polar_longitudinal_frequency_cm-1": 1372}, "structure": {"cell": {"a": 5.034, "c": 25.68}, "sites": [["Ba", "3a", 0, 0, 0], ["Ga", "6c", 0, 0, 0.4321], ["B", "6c", 0, 0, 0.263], ["O", "3b", 0, 0, 0.5], ["O", "18f", 0.0357, 0.4297, 0.9327]], "relaxed_in": "r²SCAN", "starting_structure": "a calculated one from the Alexandria database"}, "ground_state": {"method": "r²SCAN", "program": "our DFT code", "energy_above_hull_meV_per_atom": 55, "magnetic_order": "none"}, "repeats": [{"of": "the dielectric response", "report": ["Where the record gives no value, any figure that this repeat has for it isn't a value either.", "VASP calculated the response to a field from finite fields, and the vibrations at Γ from displacements in r²SCAN, for the crystal as our DFT code relaxed it.", "Electronic permittivity ε∞, with the ions held: 2.60 in the plane of a and b and 2.48 along c, with a mean of 2.56. Well below the gap and above the vibrations, the mean gives a refractive index of 1.599, and the birefringence is 0.037, with the lower index for a field along c.", "Born charges in e, as means over directions: Ba +2.57, Ga +2.86 (principal values +2.70, +2.70 and +3.19), B +2.13 (principal values +0.43, +2.98 and +2.98), O1 −1.71 (principal values −3.01, −1.06 and −1.06), O2 −1.81 (principal values −2.83, −1.62 and −0.97).", "The static permittivity is too unsure to count as a result. A vibration at Γ is imaginary, at 72i cm⁻¹, so in r²SCAN the crystal would distort, unless zero-point motion or heat holds it. The ions' response holds only at a minimum. Moving the atoms along the vibration at 72i cm⁻¹ would lower the space group to C2, or further, depending on how its components are combined. From the electrons and the real vibrations alone, the static permittivity would be 6.91 in the plane of a and b and 5.76 along c, with a mean of 6.53. That leaves out a polar vibration that came out imaginary or at zero, so a real crystal's value may be far higher for a field along that vibration's dipole.", "Optical vibrations at Γ, without the longitudinal shift, run from 72i to 1236 cm⁻¹, and number 33. The lowest one's kinetic energy is 94% O, and the highest one's 73% B and 27% O. With the field that a long polar wave brings, the highest frequency in any direction is 1353 cm⁻¹.", "By site, the lowest vibration's kinetic energy is 60% O1 and 34% O2.", "VASP's response to a field is on a fixed k-mesh, and unlike our DFT code's has no test of its own error. We set its finite fields up to 2.5 times as strong as those from which VASP warns of tunnelling.", "VASP gives no static permittivity. The ions' response is given only at a minimum."]}], "notes_on_the_results": {"notes": ["The static permittivity is too unsure to count as a result. A vibration at Γ is imaginary, at 61i cm⁻¹, so in r²SCAN the crystal would distort, unless zero-point motion or heat holds it. The ions' response holds only at a minimum. Moving the atoms along the vibration at 61i cm⁻¹ would lower the space group to C2, or further, depending on how its components are combined. From the electrons and the real vibrations alone, the static permittivity would be 6.81 in the plane of a and b and 5.67 along c, with a mean of 6.43. That leaves out a polar vibration that came out imaginary or at zero, so a real crystal's value may be far higher for a field along that vibration's dipole.", "The lowest optical vibration's kinetic energy is 91% O, and the highest one's 73% B and 27% O.", "By site, the lowest vibration's kinetic energy is 54% O1 and 37% O2.", "The remaining notes are on the crystal's structure and ground state.", "The crystal lies 55 meV per atom above another structure of this formula, a measured one (COD 6000028) in space group Cmcm."]}, "run_times": {"this_property": ["Our DFT code, r²SCAN DFPT Γ-point phonons, permittivity and Born charges with their ground state (12 atoms, 49 k-points, further k-points of its own for the field's response): 34 s on 16 vCPUs (Intel Xeon)."]}}